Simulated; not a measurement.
{"formula": "Co2Ge3Te3", "space_group": "R-3", "property": "Bader charges", "method": {"name": "r²SCAN, with Bader's analysis of the density", "program": "our DFT code", "known_error": "In our tests on over 100 crystals, our DFT code's and VASP's mean charges of an element differed by 0.01 e in the median, and by about 0.3 e at most, in perchlorates, where our DFT code's match a calculation with all the electrons."}, "notes": ["A Bader charge is not an oxidation state: in a salt it's usually smaller, and in an alloy it also counts how the atoms share the space.", "Our own script averages the atoms' charges, and gives any maximum of the density on a bond between two like atoms of a non-metal or metalloid to those atoms.", "The values leave out spin–orbit coupling."], "caution": "The crystal's structure or ground state is in some doubt; see the notes after the results.", "values": {"mean_charges_e": {"Co": -0.1, "Ge": 0.28, "Te": -0.22}, "mean_basin_volumes_Å3": {"Co": 12.8, "Ge": 18.9, "Te": 27.6}}, "structure": {"cell": {"a": 12.328, "c": 15.104}, "sites": [["Co", "6c", 0, 0, 0.2444], ["Co", "18f", 0.0013, 0.499, 0.2472], ["Ge", "18f", 0.0052, 0.8407, 0.1609], ["Ge", "18f", 0.0509, 0.782, 0.4488], ["Te", "18f", 0.018, 0.1791, 0.3344], ["Te", "18f", 0.0545, 0.601, 0.6014]], "relaxed_in": "r²SCAN", "starting_structure": "a calculated one from the Materials Project"}, "ground_state": {"method": "r²SCAN", "program": "our DFT code", "energy_above_hull_meV_per_atom": 0, "magnetic_order": "none"}, "notes_on_the_results": {"notes": ["The remaining notes are on the crystal's structure and ground state.", "Without spin–orbit coupling, a narrow gap in r²SCAN of a compound of Sb, Te, Hg or Tl can be too wide as well as too narrow."]}, "run_times": {"this_property": ["Our DFT code, r²SCAN single point with Bader charges (32 atoms, 54 k-points): 39 s on 16 vCPUs (AMD EPYC)."]}}